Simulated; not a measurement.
{"formula": "HgZnSe2", "space_group": "Pna2_1", "property": "point defect", "of": {"defect": "interstitial Hg"}, "method": {"name": "r²SCAN+rVV10 supercell at one k-point, searched from several starting structures in PBEsol, corrected for its size, and set against HSE06's band edges", "program": "VASP 6.6.1, with our DFT code for the band edges and the permittivity, and pydefect 0.10.1 for the correction", "known_error": "This sort of defect wasn't checked systematically, but donors' levels deeper than 0.1 eV were 0.4 eV from measured ones on average, and anion vacancies' 0.6 eV; formation energies were 0.5 eV off for Schottky and Frenkel pairs, nearly all in halides, and a like calculation of neutral oxygen vacancies was 0.8 eV off."}, "notes": ["Charges from +2 to 0 were calculated, in a supercell of 48 atoms whose images lie 9.9 Å apart. There, at one mean-value k-point, away from Γ, VASP relaxed seven defect structures with PBEsol, and then, with r²SCAN+rVV10, the best at each charge that the defect held. A relaxation stops, often at its first step in the second functional, once it is predicted to gain under 4 meV more in the first or 8 meV in the second, and that gain is counted. One that runs out of steps may have up to 50 meV left. The size correction (after Kumagai and Oba) uses a static permittivity of 13.9 to 15.2 by axis.", "The remaining notes are on the crystal's structure and ground state.", "Without spin–orbit coupling, a narrow gap in r²SCAN+rVV10 of a compound of Sb, Te, Hg or Tl can be too wide as well as too narrow."], "caution": "Some of these results are doubtful; see the notes after them.", "structure": {"cell": {"a": 7.162, "b": 8.323, "c": 6.83}, "sites": [["Hg", "4a", 0.0875, 0.1241, 0], ["Zn", "4a", 0.0788, 0.6255, 0.0027], ["Se", "4a", 0.0678, 0.6113, 0.6452], ["Se", "4a", 0.0963, 0.1387, 0.6113]], "relaxed_in": "r²SCAN+rVV10", "starting_structure": "a calculated one from the Alexandria database"}, "values": {"host_band_gap_eV": 1.07, "stable_charges": [2, 1, 0], "further_charges_may_be_stable": true, "transition_levels": [{"charges": "+2/+1", "above_valence_band_eV": 0.78, "below_conduction_band_eV": 0.29}, {"charges": "+1/0", "above_valence_band_eV": 0.91, "below_conduction_band_eV": 0.16}], "formation_energy_with_fermi_level_at_valence_band_top_eV": {"+2": 0.43, "+1": 1.21, "0": 2.11}, "formation_energy_with_fermi_level_in_mid_gap_eV": 1.5, "growth_for_these_energies": {"favours_the_defect": "most", "chemical_potentials_from_elements_at_0_K_eV": {"Hg": 0.0}, "in_equilibrium_with": ["the phases into which the crystal would decompose, in its place", "elemental Hg"]}, "opposite_growth": {"chemical_potentials_from_elements_at_0_K_eV": {"Hg": -0.51}, "in_equilibrium_with": ["the phases into which the crystal would decompose, in its place", "elemental Se", "solid HgSe from the Materials Project"], "adds_to_formation_energy_eV": 0.51}, "unpaired_electrons": {"+2": 0, "+1": 1, "0": 0}, "capture_of_a_carrier": {"charge_before": 1, "captures": "hole", "zero_phonon_line_eV": 0.78, "relaxation_energy_eV": 0.35, "mean_phonon_energy_meV": 17, "huang_rhys_factor": 20.6, "classical_barrier_to_nonradiative_capture_eV": 0.13, "emission_peak_if_radiative_eV": 0.43, "emission_width_at_300_K_eV": 0.32}}, "ground_state": {"method": "r²SCAN+rVV10", "program": "our DFT code", "energy_above_hull_meV_per_atom": 20, "magnetic_order": "none"}, "notes_on_the_results": {"notes": ["Aligned by the mean electrostatic potential, HSE06's valence-band top lies 0.28 eV below r²SCAN+rVV10's, and its conduction-band bottom 0.28 eV above r²SCAN+rVV10's, whose gap is 0.51 eV with the supercell's settings. These values leave out spin–orbit coupling, which narrows the ground state's gap by 0.10 eV. Unless it is said below, a deep level stays put while those edges move, so its depth changes by that edge's shift.", "At a charge of +2, it has 5 Se at 2.69 to 3.09 Å, 2 Zn at 2.84 to 3.00 Å and 1 Hg at 2.92 Å. At a charge of +1, with one unpaired electron and 36% of the atoms' spin on one Hg, it has 6 Se at 2.79 to 3.35 Å, 3 Zn at 2.82 to 3.24 Å and 3 Hg at 2.90 to 3.28 Å. At a charge of 0, it has 3 Zn at 2.76 to 3.14 Å, 3 Hg at 2.87 to 3.15 Å and 5 Se at 2.88 to 3.27 Å.", "These energies put the crystal 20 meV per atom above its competing phases of other formulas, which is within the functional's error, so it is taken as level with them, which narrows the chemical potentials' range or fixes them.", "At a charge of +1 the defect can capture a hole from the valence-band top, which frees 0.78 eV. The atoms then move, by 6.3 amu^½ Å in mass-weighted distance, and give 0.35 eV to phonons, so the emission peaks at 0.43 eV. Of that relaxation, 0.10 eV is the correction for the cell's size, mostly for the ions' polarisation beyond it. The motion and its forces are only those within the cell. By the forces that set off that motion, the phonons' mean energy is 17 meV, and so the Huang–Rhys factor is 21. That makes the band 0.18 eV wide at half its height in the cold, and 0.32 eV at 300 K. The two states' parabolas cross 0.13 eV up, which is the classical barrier to capture without light. Any error in HSE06's gap passes into these energies. Stiff modes rule the phonons' mean energy, so the Huang–Rhys factor is a lower bound. In our tests in GaN, this method's emission peaks were 0.15 to 0.9 eV too low.", "No run was made at a negative charge, since the search stops where PBEsol shows no level of the defect's own for more electrons, so such a state isn't ruled out.", "The charge +1 is stable by only 0.06 eV, which is within this method's error, so it may not be stable at all. Each charge's spin was chosen at a k-point that splits degenerate levels, and in PBEsol unless another came close there, so a higher one may be the true one. Only its likeliest places were calculated, so a lower one may have been missed. Only the nearest neighbours are listed, so longer bonds may be left out.", "Another form of this crystal is 3 meV per atom lower, so this one may be unstable to a distortion that this supercell can't hold."]}, "run_times": {"this_property": ["Our DFT code, r²SCAN single point, 2 runs (16 atoms): 31 s (36 k-points) and 46 s (96 k-points) on 4 vCPUs (AMD EPYC).", "Our DFT code, r²SCAN single point with band energies (16 atoms, 72 k-points, bands at 93 k-points): 37 s on 16 vCPUs (AMD EPYC).", "Our DFT code, r²SCAN single point with band energies, 2 runs (16 atoms, bands at 4 k-points): 30 s (54 k-points) and 61 s (72 k-points) on 4 vCPUs (AMD EPYC).", "Our DFT code, HSE06 single point (16 atoms, 54 k-points): 2.6 min on 32 vCPUs (AMD EPYC).", "Our DFT code, r²SCAN DFPT Γ-point phonons, permittivity and Born charges with their ground state (16 atoms, 96 k-points, further k-points of its own for the field's response): 5.2 min on 16 vCPUs (AMD EPYC).", "pydefect, finite-size charge corrections, 9 runs: 2 to 3 s each on 4 vCPUs (AMD EPYC), summing to 20 s.", "Its runs, timed or not, include those on the perfect crystal, and any on an element, but not those behind its hull of competing phases."]}}